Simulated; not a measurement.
{"material": "amorphous Sn₅₇Zn₂₇Mg₁₆ oxide", "nominal_atomic_percent": {"Mg": 6.23, "O": 61.09, "Sn": 22.18, "Zn": 10.51}, "how_its_cells_were_made": "The learned potential PET-MAD-S 1.6 cooled 6 melts of about 99 atoms (starting temperature 3300 to 3500 K) at 72 to 230 K/ps, with its pressure corrected to DFT's, to 45% of their starting temperature, and then to 300 K in a few ps. VASP, in r²SCAN+rVV10 without spin, then relaxed each glass's atoms and volume at 0 K. Springs kept the hot anions from pairing. So fast a quench leaves more disorder than a real glass has, and the composition may really crystallise or unmix.", "cells": 6, "density": {"method": "The volume that VASP's r²SCAN+rVV10 gave after the learned potential's quench.", "known_error": "It was 4% from the measured density (root mean square) in 45 oxide glasses and dense films.", "g_per_cm3": 5.93}, "thermal_conductivity": {"method": "Calculated by the harmonic theory of Allen and Feldman, in r²SCAN+rVV10 without spin, by our plane-wave PAW DFT code. That relaxed each cell's atoms again at its volume, to 0.003 eV/Å, and found its force constants by perturbation theory, at 500 eV and Γ. They were interpolated to 4×4×4 wavevectors, with the long-ranged forces of the Born charges. A mode's diffusivity sums its couplings to the others by the heat flux, and we gave that sum's delta function a Gaussian's standard deviation of 1.1 meV, which is four spacings of the lower half of the modes. The modes have Bose–Einstein statistics, and the structure is frozen at every temperature. Anharmonicity, the long free paths of sound waves, any electrons' heat and a film's interfaces are left out.", "known_error": "It usually reads low, and it failed its check on films. For about 55 bulk oxide glasses at room temperature, it gave a median 0.8 of the measured value, and 0.65 to 1.1 for eight in ten. About a quarter of those were measured as diffusivities, which we multiplied by our own heat capacities. For 19 oxide and nitride films the median was 0.8 too, but that range was 0.5 to 1.6, and it predicted the changes between one laboratory's films no better than assuming none. In–Zn and In–Ga–Zn oxides read 0.45 to 0.75, and no oxide of Hf or Zr could be checked. Other temperatures are nearly unchecked, and the cold values can be much lower still, as Si₃N₄'s was at 100 K.", "numerical_tests": "In tests on three to fourteen oxide cells each, other k-points, a higher cutoff or HSE06 moved the value at 300 K by under 2%. Twice the atoms moved Al₂O₃'s by 2%, and SiO₂'s by −1 ± 8%. VASP's force constants, with our own sum, agreed within 3% in two cells.", "at_300_k_w_per_m_k": 0.81, "its_standard_error_over_the_cells": 0.007, "by_cell_at_300_k_w_per_m_k": {"1": 0.796, "2": 0.828, "3": 0.792, "4": 0.819, "5": 0.797, "6": 0.829}, "thermal_diffusivity_at_300_k_mm2_per_s": 0.319, "by_temperature_w_per_m_k": {"100 K": 0.433, "150 K": 0.582, "200 K": 0.686, "250 K": 0.759, "300 K": 0.81, "400 K": 0.873, "500 K": 0.907, "600 K": 0.927}}, "minimum_thermal_conductivity": {"method": "Cahill and Pohl's formula, for comparison, with the speeds of sound from Voigt's averages of VASP's r²SCAN+rVV10 elastic constants. For those a learned potential proposed how the ions follow a strain.", "known_error": "For about 75 oxides and nitrides, the value at 300 K was a median 1.0 times the measured one, and 0.7 to 1.6 for eight in ten. Such cells' Young's moduli average about a fifth under the measured ones, so the speeds are probably a tenth low.", "longitudinal_and_transverse_speeds_km_per_s": [5.24, 2.76], "at_300_k_w_per_m_k": 0.99, "at_high_temperature_w_per_m_k": 1.1}, "thermodynamics": {"method": "Our harmonic sums over the same r²SCAN+rVV10 modes of our DFT code, at constant volume.", "known_error": "They weren't checked against measurements. They leave out anharmonicity, expansion, the glass transition and the configurational entropy.", "heat_capacity_j_per_g_k": {"100 K": 0.179, "150 K": 0.269, "200 K": 0.338, "250 K": 0.39, "300 K": 0.428, "400 K": 0.476, "500 K": 0.503, "600 K": 0.519}, "vibrational_entropy_at_300_k_j_per_k_and_mole_of_atoms": 20.1, "zero_point_energy_mev_per_atom": 66.6}, "vibrations": {"method": "Our sums over the same harmonic r²SCAN+rVV10 modes and Allen–Feldman diffusivities of our DFT code, with the cells pooled. A participation ratio is 1 where all atoms share a mode's energy equally.", "known_error": "They weren't checked against measurements. In four cells of various glasses, VASP's wavenumbers agreed within about 5 cm⁻¹ (root mean square). So small a cell describes the lowest band poorly, and overstates a localised mode's participation ratio.", "columns": ["per cent of the modes", "their mean diffusivity in mm²/s", "per cent of the conductivity at 300 K", "their mean participation ratio at Γ", "per cent of the infrared intensity at Γ, by the Born charges of every cell"], "by_wavenumber_per_cm": {"0 to 50": [1.4, 0.994, 5.6, 0.17, 0.1], "50 to 100": [7.5, 0.496, 15.2, 0.26, 1.2], "100 to 150": [10.4, 0.418, 17.4, 0.31, 2.0], "150 to 200": [9.7, 0.378, 14.2, 0.37, 4.1], "200 to 250": [8.8, 0.329, 10.8, 0.39, 5.9], "250 to 300": [7.7, 0.249, 6.9, 0.37, 7.0], "300 to 350": [7.1, 0.233, 5.5, 0.34, 9.4], "350 to 400": [6.5, 0.214, 4.4, 0.29, 10.5], "400 to 450": [6.1, 0.212, 3.8, 0.25, 10.9], "450 to 500": [6.3, 0.24, 4.1, 0.27, 13.5], "500 to 550": [6.3, 0.256, 4.0, 0.27, 12.4], "550 to 600": [6.1, 0.244, 3.4, 0.24, 9.0], "600 to 650": [5.5, 0.209, 2.4, 0.21, 5.5], "650 to 700": [4.8, 0.174, 1.5, 0.16, 4.1], "700 to 750": [3.5, 0.118, 0.7, 0.11, 2.4], "750 to 800": [1.8, 0.052, 0.1, 0.05, 1.4], "800 to 850": [0.4, 0.018, 0.0, 0.02, 0.5]}}, "dielectric_response": {"method": "Perturbation theory in r²SCAN+rVV10 by our DFT code, on a shifted 2×2×2 mesh, with the ions' part from the harmonic modes at Γ. One soft mode can dominate that part in a cell, so these are medians over every cell.", "known_error": "These weren't themselves checked against measurements. In 356 oxide cells both constants were a median 2% above those of a method in VASP, whose static constant erred by about 25% against measured oxides. That one was 1.6 to 1.8 times too high for five of nine films with much La or Zr, and only 0.4 to 0.6 of the four highest measured constants, those of Nb₂O₅, SrTa₂O₆, LaLuO₃ and a bismuth borate.", "electronic_dielectric_constant": 4.04, "static_dielectric_constant": 13.6, "mean_born_charges_e": {"Mg": 2.12, "O": -2.04, "Sn": 3.98, "Zn": 2.18}}, "notes_on_the_results": {"remarks": ["1 of the 6 melts showed Bragg peaks at first, and ended amorphous only when cooled again, faster."]}, "run_times": ["r²SCAN+rVV10 relaxation, perturbation theory with a field and Allen–Feldman sums in our DFT code, 6 runs (98 to 100 atoms): 523 to 704 s each on 16 vCPUs (AMD EPYC)."]}